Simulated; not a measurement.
{"formula": "Rh2Pt3Cu", "space_group": "P4/mmm", "property": "optical response and colour of a metal", "method": {"name": "r²SCAN", "program": "dft", "known_error": "In our tests on 21 metals, its reflectance near 633 nm missed the measured one by 4 percentage points in the median, but by 19 to 28 in copper, TiN and AuAl₂, and in an earlier test by 38 in VN."}, "notes": ["The spectrum is that of independent particles, without local fields or spin–orbit coupling. The free electrons' damping isn't calculated, but taken as 0.1 eV. The transitions between bands are smeared by 0.1 eV, and their lifetimes, which would smooth peaks and dips, are left out.", "A reflectance is a flat surface's at normal incidence, and the colour is that of its mirror reflection in daylight. They and ε are means over polarisations. The film is free-standing and has that mean ε, and the sunlight is AM1.5G. The sphere is far smaller than the wavelength, and a value for a range is a mean over photon energy.", "These are the figures of the magnetic order that is given, and can change much with that order. The plasma energy and colour can be far off if the moments are false.", "The lowest plasmon is taken as the first energy at which ε₁ rises through zero with an ε₂ under 2, or under 5 if that zero is sharp.", "The remaining notes are on the crystal's structure and ground state.", "The magnetic orders were compared without spin–orbit coupling, which is strong on Rh, and can change which is lowest.", "r²SCAN can give a metal moments that are too large, or that the real one lacks, and can choose the wrong order."], "values": {"unscreened_plasma_energy_of_free_electrons_eV": 5.96, "least_unscreened_plasma_energy_over_polarisations_eV": 5.23, "polarisation_of_plasmon_and_onset": "across c", "lowest_plasmon_eV": null, "interband_onset_eV": null, "reflectance_percent": {"450 nm": 71, "550 nm": 75, "633 nm": 77, "650 nm": 77}, "permittivity_at_633_nm": {"ε1": -24, "ε2": 25}, "interband_ε2": {"0.5 eV": 213, "0.75 eV": 128, "1 eV": 67, "1.25 eV": 46, "1.5 eV": 34, "2 eV": 24, "3 eV": 13, "5 eV": 4.6}, "plasmonic_quality_−ε1/ε2_at_633_nm": 0.96, "colour_CIELAB": {"L*": 89, "a*": 0, "b*": 3, "C*": 3}, "sunlight_absorbed_by_an_opaque_piece_percent": 21, "daylight_through_a_10_nm_film_percent": 15, "width_of_hyperbolic_range_eV": 0.0, "absorption_of_a_small_sphere_in_water_um2_per_um3": {"400 to 700 nm": 10, "700 to 1350 nm": 2.0}, "mean_interband_ε2_from_800_to_2500_nm": 86}, "structure": {"cell": {"a": 2.737, "c": 11.382}, "sites": [["Rh", "2g", 0, 0, 0.17], ["Pt", "1c", 0.5, 0.5, 0], ["Pt", "2h", 0.5, 0.5, 0.3405], ["Cu", "1b", 0, 0, 0.5]], "relaxed_in": "r²SCAN", "starting_structure": "a calculated one from the Alexandria database"}, "ground_state": {"method": "r²SCAN", "program": "dft", "energy_above_hull_meV_per_atom": 28, "magnetic_order": "antiferromagnetic"}, "notes_on_the_results": {"notes": ["The free electrons' plasma energy is 5.96 eV (6.3 across c and 5.2 along c). The plasmon is given for light polarised across c, where the crystal conducts best. That polarisation's ε₁ first rises through zero at 8.22 eV, but with an ε₂ of 2.9 that is too damped to count as a plasmon. With such a loss a zero counts only if its width is under a fifth of its energy, and this one's width is 5.01 eV. That polarisation has no plasmon up to 24 eV.", "For light polarised across c, the ε₂ of the transitions between bands is already over 1 at 0.3 eV, the lowest energy that is looked at, so no onset is given.", "At 633 nm, depending on the polarisation, it reflects 79% across c and 74% along c, a contrast of 5 points.", "The absorption of a small sphere of it in water has no strong, clear peak between 0.5 and 5 eV, but rises to 114 μm² per μm³ by 5 eV. The sphere's plasmon needs ε₁ near −3.5 and a small ε₂.", "From 7.56 eV to 8 eV, the highest that is looked at, ε₁ is negative for one polarisation and positive for another. But to count as hyperbolic it has to be larger in size than ε₂ in both, and no such range is 0.05 eV wide. Within that stretch it comes nearest at 7.90 eV, where ε is −0.30 + 3.1i across c and 0.28 + 2.9i along c."]}, "run_times": {"this_property": ["r²SCAN single point with independent-particle optics (6 atoms, 972 k-points, 108 bands, k·p interpolation between the k-points, spin-polarised): 3.6 min on 4 vCPUs (AMD EPYC)."]}}